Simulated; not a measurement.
{"formula": "GaSiAsTe", "space_group": "P3m1", "property": "band gap", "method": {"name": "HSE06, without phonons or spin–orbit coupling, but for the values that name the coupling", "program": "dft", "known_error": "In our tests on 27 semiconductors to which it gave under 1 eV, HSE06 missed the measured gap by 0.2 eV on average."}, "notes": ["The change that spin–orbit coupling makes to the gap is from HSE06 made self-consistent with it.", "In our tests on 16 gaps under 4 eV, HSE06 with the coupling was 0.2 eV narrower than measured on average, and it can be 1 eV narrower in an ionic crystal."], "values": {"band_gap_eV": 0.83, "gap_type": "direct", "valence_top_at": "A", "conduction_bottom_at": "A", "least_direct_gap_eV": 0.83, "band_gap_with_spin_orbit_eV": 0.77, "least_direct_gap_with_spin_orbit_eV": 0.77}, "structure": {"cell": {"a": 3.864, "c": 8.142}, "sites": [["Ga", "1a", 0, 0, 0], ["Si", "1a", 0, 0, 0.2915], ["As", "1b", "1/3", "2/3", 0.417], ["Te", "1c", "2/3", "1/3", 0.8356]], "relaxed_in": "r²SCAN+rVV10", "starting_structure": "a calculated one from the Alexandria database"}, "ground_state": {"method": "r²SCAN+rVV10", "program": "dft", "energy_above_hull_meV_per_atom": 93, "band_gap_eV": 0.49, "band_gap_with_spin_orbit_eV": 0.43, "magnetic_order": "none"}, "run_times": {"this_property": ["HSE06 single point with band energies (4 atoms, 196 k-points, bands at 2 k-points): 29 s on 16 vCPUs (Intel Xeon).", "HSE06 single point (4 atoms, 50 k-points): 5 s on 16 vCPUs (AMD EPYC).", "HSE06+SOC single point (4 atoms, 50 k-points): 13 s on 16 vCPUs (AMD EPYC).", "Together these used 13 vCPU-minutes."]}}